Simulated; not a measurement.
{"formula": "CaMg2Bi2", "space_group": "P-3m1", "property": "Bader charges", "method": {"name": "r²SCAN+rVV10, with Bader's analysis of the density", "program": "our DFT code", "known_error": "In our tests on over 100 crystals, our DFT code's and VASP's mean charges of an element differed by 0.01 e in the median, and by about 0.3 e at most, in perchlorates, where our DFT code's match a calculation with all the electrons."}, "notes": ["A Bader charge is not an oxidation state: in a salt it's usually smaller, and in an alloy it also counts how the atoms share the space.", "Our own script averages the atoms' charges, and gives any maximum of the density on a bond between two like atoms of a non-metal or metalloid to those atoms.", "The values leave out spin–orbit coupling.", "The remaining notes are on the crystal's structure and ground state.", "The ground state's two gaps alone don't show whether spin–orbit coupling has inverted the bands.", "Without spin–orbit coupling, the gap in r²SCAN+rVV10 of a compound of Pb, Bi or Po can be far wider than the real one, as it is in PbTe and Bi₂Te₃.", "With spin–orbit coupling a gap in r²SCAN+rVV10 is usually too narrow, unless the bands are inverted, so it needn't be nearer the real one than the gap without."], "structure": {"cell": {"a": 4.735, "c": 7.652}, "sites": [["Ca", "1a", 0, 0, 0], ["Mg", "2d", "1/3", "2/3", 0.3715], ["Bi", "2d", "1/3", "2/3", 0.7591]], "relaxed_in": "r²SCAN+rVV10", "starting_structure": "a measured one from the Crystallography Open Database"}, "values": {"mean_charges_e": {"Ca": 1.43, "Mg": 1.53, "Bi": -2.24}, "mean_basin_volumes_Å3": {"Ca": 15.8, "Mg": 8.1, "Bi": 58.3}}, "ground_state": {"method": "r²SCAN+rVV10", "program": "our DFT code", "energy_above_hull_meV_per_atom": 0, "magnetic_order": "none"}, "run_times": {"this_property": ["Our DFT code, r²SCAN+rVV10 single point with Bader charges (5 atoms, 288 k-points): 5 s on 4 vCPUs (AMD EPYC)."]}}